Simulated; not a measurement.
{"formula": "BaCaZnP2", "space_group": "Cmc2_1", "property": "lattice thermal conductivity", "of": {"temperature_K": 600}, "method": {"name": "the phonons' Boltzmann equation with three-phonon, four-phonon and isotope scattering, and wave-like tunnelling between branches, on forces from r²SCAN+rVV10", "program": "The DFT code, phono3py 4.13 and FourPhonon 1.3, with our own scripts for the force constants", "known_error": "In our test of r²SCAN near 300 K on 7 crystals with such strongly damped phonons, it was typically a factor of 1.4 from the measured value, and mostly too low."}, "notes": ["The crystal is taken as perfectly ordered, and any mixing of its elements on one kind of site, as in a solid solution, would usually lower the conductivity, and greatly if their masses differ widely.", "The conductivity is a mean over directions, for the perfect lattice as it is at 0 K, whether or not that survives to this temperature.", "The force constants were fitted to the forces in 142 randomly displaced supercells, with Born charges found by perturbation theory with r²SCAN.", "The strongest bonds set the cubic forces' share, which says little of a loosely held atom.", "The carriers' medians are weighted by the heat that each mode carries, and that of the free path needn't be the product of the other two. These medians follow whichever modes still carry the heat, so more scattering can raise them.", "Branches are counted from the lowest at each wavevector.", "The phonons' mesh has 810 wavevectors, and a listed mode's share of the heat is that of all its equivalent wavevectors together. The modes nearest Γ also stand for the longer waves that the mesh misses, so their shares, and those of the lowest frequencies, depend on the mesh.", "Tunnelling between branches is in the conductivity, and is left out of the shares of the heat and of the medians.", "An element's sites are numbered in the order in which the structure lists them.", "Wavevectors q are in the reciprocal axes of the conventional cell. After ≡ comes the shortest equivalent one."], "caution": "Some of these results are doubtful; see the notes after them.", "structure": {"cell": {"a": 4.205, "b": 16.826, "c": 6.932}, "sites": [["Ba", "4a", 0, 0.2021, 0], ["Ca", "4a", 0, 0.0251, 0.2988], ["Zn", "4a", 0, 0.4114, 0.1404], ["P", "4a", 0, 0.1563, 0.5543], ["P", "4a", 0, 0.446, 0.5078]], "relaxed_in": "r²SCAN+rVV10", "starting_structure": "a calculated one from the Open Quantum Materials Database"}, "values": {"conductivity_W_per_m_K": 1.4, "conductivity_by_axis_W_per_m_K": {"a": 1.9, "b": 1.1, "c": 1.3}, "isotopically_pure_conductivity_W_per_m_K": 1.4, "conductivity_in_100_nm_grains_W_per_m_K": 1.1, "conductivity_by_axis_within_one_100_nm_grain_W_per_m_K": {"a": 1.5, "b": 0.85, "c": 1.0}, "frequency_below_which_heat_is_carried_in_100_nm_grains_cm-1": {"50%": 51, "90%": 178}, "percent_of_heat_by_the_lowest_three_branches_in_100_nm_grains": 70, "lattice_thermal_diffusivity_mm2_per_s": 0.87, "isochoric_heat_capacity_MJ_per_m3_K": 1.66, "heat_carriers": {"median_free_path_nm": 18, "median_speed_km_per_s": 2.4, "median_lifetime_ps": 6.6, "percent_of_heat_capacity_that_carries_half_the_heat": 0.66}, "frequency_below_which_heat_is_carried_cm-1": {"50%": 44, "90%": 163}, "percent_of_heat_by_frequency_cm-1": {"0 to 40": 45, "40 to 60": 23, "60 to 80": 12, "80 to 100": 4, "100 to 120": 2, "120 to 140": 1, "140 to 160": 1, "160 to 180": 3, "180 to 200": 3, "over 200": 5}, "percent_of_heat_by_branch": {"1": 21, "2": 27, "3": 29, "4": 3, "5": 2, "6": 1, "7 to 30": 17}, "modes_that_carry_the_most_heat": [{"branch": 3, "at": "q = (1/15, 0, 0)", "equivalent_wavevectors": 2, "frequency_cm-1": 28, "speed_km_per_s": 5.1, "lifetime_ps": 36, "percent_of_heat": 5.1}, {"branch": 3, "at": "q = (0, 1/3, 1/9)", "equivalent_wavevectors": 4, "frequency_cm-1": 40, "speed_km_per_s": 4.5, "lifetime_ps": 12, "percent_of_heat": 2.8}, {"branch": 2, "at": "q = (1/15, 1/3, 1/9)", "equivalent_wavevectors": 8, "frequency_cm-1": 28, "speed_km_per_s": 2.8, "lifetime_ps": 18, "percent_of_heat": 2.7}, {"branch": 3, "at": "q = (1/15, 1/3, 1/9)", "equivalent_wavevectors": 8, "frequency_cm-1": 50, "speed_km_per_s": 4.5, "lifetime_ps": 6.7, "percent_of_heat": 2.6}, {"branch": 3, "at": "q = (0, 0, 1/9)", "equivalent_wavevectors": 2, "frequency_cm-1": 23, "speed_km_per_s": 3.9, "lifetime_ps": 30, "percent_of_heat": 2.5}, {"branch": 3, "at": "q = (0, 1/3, 0)", "equivalent_wavevectors": 2, "frequency_cm-1": 32, "speed_km_per_s": 4.8, "lifetime_ps": 15, "percent_of_heat": 2.4}, {"branch": 3, "at": "q = (1/15, 0, 1/9)", "equivalent_wavevectors": 4, "frequency_cm-1": 36, "speed_km_per_s": 4.5, "lifetime_ps": 12, "percent_of_heat": 2.3}, {"branch": 2, "at": "q = (1/15, 1/3, 0)", "equivalent_wavevectors": 4, "frequency_cm-1": 24, "speed_km_per_s": 2.8, "lifetime_ps": 23, "percent_of_heat": 1.9}], "heat_capacity_weighted_anharmonic_linewidth_percent_of_frequency": 4.6, "cubic_forces_at_classical_thermal_displacements_percent_of_harmonic": 25, "four_phonon_percent_of_heat_carrying_phonons_scattering": 11, "tunnelling_percent_of_conductivity": 12}, "ground_state": {"method": "r²SCAN+rVV10", "program": "dft", "energy_above_hull_meV_per_atom": 0, "magnetic_order": "none"}, "notes_on_the_results": {"notes": ["The conductivity would be 11% higher without four-phonon scattering, and unchanged in the relaxation-time approximation.", "Our own correction for the longest sound waves, which phono3py's mesh samples poorly, gives 13% of the conductivity.", "The grains' walls are taken to scatter every phonon. The conductivity in grains includes 0.18 W/(m K) of tunnelling, which was calculated again with the walls' scattering added to the modes' widths. The values by axis within one grain include tunnelling.", "Tunnelling isn't calculated again for the mean values without four-phonon scattering and with one isotope of each element, but is held at 0.18 W/(m K).", "By the fitted force constants, the lowest optical mode at Γ is 68 cm⁻¹, moving the atoms mostly along a, with 95% of its kinetic energy on Ba; and the lowest mode of the waves that double the cell, at the zone-boundary point q = (1, 0, 0) ≡ (0, 1, 0), is 44 cm⁻¹, moving the atoms mostly along c, with 44% of its kinetic energy on Zn, 24% on P (14% on P2 and 10% on P1), 19% on Ca and 12% on Ba. A mode can be low because its atoms are heavy, so these shares needn't show which atom is held most loosely.", "At 600 K its phonons are strongly damped. Heat then also shifts their frequencies, which is left out, and can change the value by a third or more.", "A separate calculation of its harmonic spectrum, by frozen waves, found no imaginary mode at its own wavevectors.", "The remaining notes are on the crystal's structure and ground state.", "At its size, the gap in r²SCAN+rVV10 is typically 20 to 40% too narrow, by our tests, and can be under half the real one."]}, "run_times": {"this_property": ["Drawing of randomly displaced supercells: 2 s on 4 vCPUs (Intel Xeon).", "r²SCAN+rVV10 single point, 116 runs: from 6 s (50 atoms, 4 k-points) to 37 s (50 atoms, 24 k-points) on 16 vCPUs, summing to 24 min.", "r²SCAN+rVV10 single point, 30 runs (30 atoms): from 18 s (2×2×2 k-mesh) to 21 s (8 k-points) on 4 vCPUs (AMD EPYC), summing to 9.8 min.", "r²SCAN DFPT permittivity and Born charges with their ground state (10 atoms, 135 k-points, further k-points of its own for the field's response): 64 s on 16 vCPUs (AMD EPYC).", "phono3py and FourPhonon, phonon Boltzmann transport with three-phonon scattering and randomly sampled four-phonon processes, after a fit of force constants to given forces (10 atoms, 810 three-phonon q-points): 3.3 min on 16 vCPUs (AMD EPYC).", "Together these used 8.2 vCPU-hours."]}}